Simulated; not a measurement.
{"formula": "Al0.633Ga0.367N", "space_group": "P6_3mc", "property": "random alloy", "of": {"alloy": "Al1-xGaxN", "x": 0.367}, "method": {"name": "r²SCAN on a special quasirandom cell of 120 atoms, at 0 K and without the entropy of mixing; the gap is HSE06's without spin–orbit coupling, self-consistent on one k-point, plus what a dense mesh adds in the end members, and with degenerate band edges averaged", "program": "The DFT code, and icet 4.0 for the arrangement", "known_error": "In our tests on 14 alloys of tetrahedral semiconductors, the gap (with spin–orbit coupling, where that was calculated) was on average 0.2 eV narrower than the measured one (mostly at low temperature); two nitrides' bowing was on average 0.4 eV too small; and six alloys' interaction parameters lay on average 0.03 eV from those fitted to phase diagrams, usually above."}, "notes": ["The distances are means over each shared site's 4 nearest atoms.", "The formation energy is relative to fcc Al, α-Ga and N₂ molecules.", "Our list of phases has no other structure of this formula, so none was compared."], "values": {"band_gap_eV": 4.6, "band_gap_with_spin_orbit_eV": 4.6, "gap_type": "direct", "valence_top_at": "Γ", "conduction_bottom_at": "Γ", "bowing_at_this_x_eV": 0.5, "end_members_gaps_in_this_structure_eV": {"AlN": 5.6, "GaN": 3.2}, "mixing_energy_meV_per_atom": 4.1, "interaction_parameter_eV_per_shared_site": 0.035, "formation_energy_eV_per_atom": -1.269, "density_g_per_cm3": 4.37, "volume_Å3_per_atom": 10.76, "volume_above_vegards_law_percent": 0.1, "mean_nearest_neighbour_distances_Å": {"Al–N": 1.89, "Ga–N": 1.94}}, "structure": {"cell": {"a": 3.133, "c": 5.062}, "sites": [[{"Al": 0.633, "Ga": 0.367}, "2b", "1/3", "2/3", 0], ["N", "2b", "1/3", "2/3", 0.3792]], "relaxed_in": "r²SCAN", "starting_structure": "one between the relaxed AlN and GaN, both begun in the structure of AlN, which is a measured one from the Crystallography Open Database"}, "ground_state": {"method": "r²SCAN", "program": "dft", "energy_above_hull_meV_per_atom": 4}, "notes_on_the_results": {"notes": ["The structure is the supercell's average, in AlN's symmetry, and the atoms lie up to 0.08 Å from its sites. A learned potential took the relaxation's first steps, and DFT finished it."]}, "run_times": {"this_property": ["r²SCAN single point, 6 runs (4 atoms): from 3 s (240 k-points) to 11 s (320 k-points, spin-polarised) on 4 vCPUs, summing to 37 s.", "r²SCAN relaxation, 2 runs (4 atoms): 9 s (245 k-points, 3 steps) and 13 s (320 k-points, 4 steps) on 4 vCPUs (Intel Xeon).", "r²SCAN relaxation (120 atoms, 2×2×2 k-mesh, 4 steps): 1.9 min on 16 vCPUs (AMD EPYC).", "r²SCAN single point with band energies, 6 runs (4 atoms): from 1 s (30 k-points, bands at 1 k-point) to 8 s (320 k-points, bands at 129 k-points) on 4 vCPUs, summing to 21 s.", "r²SCAN single point with band energies (120 atoms, 1 k-point, bands at 1 k-point): 25 s on 16 vCPUs (AMD EPYC).", "The learned potential PET-MAD, relaxations of the shaken end members, with the choice of their supercell (120 atoms): 29 s on 4 vCPUs (Intel Xeon).", "HSE06 single point with band energies, 4 runs (4 atoms, bands at 1 k-point): from 4 s (30 k-points) to 8 s (245 k-points) on 16 vCPUs (AMD EPYC), summing to 26 s.", "icet and the learned potential PET-MAD, search for a special quasirandom structure, and its relaxation to start DFT from (120 atoms): 24 s on 4 vCPUs (AMD EPYC).", "r²SCAN+SOC single point with band energies, 2 runs (4 atoms, 30 k-points, bands at 1 k-point): 3 to 9 s each on 4 vCPUs.", "HSE06 single point with unfolded bands (120 atoms, 1 k-point, bands at 1 k-point): 4.2 min on 16 vCPUs (AMD EPYC).", "Together these used 2.0 vCPU-hours.", "Its runs, timed or not, include those on its pure end members."]}}